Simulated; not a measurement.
{"formula": "YNiGe3", "space_group": "Cmmm", "property": "sound speeds, the Debye temperature, and rough estimates of the thermal conductivity", "method": {"name": "Christoffel's equation for sound, starting from the crystal as relaxed in vdW-DF3-opt2", "program": "VASP 6.6.1", "in_general": "The elastic constants, from strained cells in the ground state's own method, give the speeds and the Debye temperature. Cahill's model gives the conductivity of a glass, and Slack's formula a rough one for the crystal, with no scattering calculated and the anharmonicity guessed from Poisson's ratio. In our test on 51 measured crystals, with r²SCAN's elastic constants, Slack's was typically off by a factor of 2.6, either way. The ground state's own program gives the stresses. Our own scripts fit the elastic constants to them, and apply the published formulas."}, "values": {"longitudinal_sound_speed_of_a_polycrystal_in_km/s": null, "shear_sound_speed_of_a_polycrystal_in_km/s": null, "Debye_mean_of_the_sound_speeds_in_km/s": null, "highest_sound_speed_in_any_direction_in_km/s": null, "lowest_sound_speed_in_any_direction_in_km/s": null, "acoustic_impedance_of_a_polycrystal_in_MRayl": null, "Debye_temperature_from_the_elastic_constants_in_K": null, "least_lattice_thermal_conductivity_at_300_K_by_Cahill's_model_in_W/(m_K)": null, "lattice_thermal_conductivity_at_300_K_by_Slack's_formula_in_W/(m_K)": null}, "structure": {"cell": {"a": 4.085, "b": 21.547, "c": 4.071}, "sites": [["Y", "4i", 0, 0.1693, 0], ["Ni", "4j", 0, 0.3892, 0.5], ["Ge", "4i", 0, 0.4426, 0], ["Ge", "4j", 0, 0.0576, 0.5], ["Ge", "4j", 0, 0.2832, 0.5]], "relaxed_in": "vdW-DF3-opt2", "starting_structure": "a calculated one from the Materials Project"}, "notes_on_the_results": {"notes": ["Sound, from the elastic constants by VASP's vdW-DF3-opt2: not settled, since a strained cell's calculation failed."]}, "run_times": {"this_calculation": ["The learned potential PET-OMat, finite-difference Hessian to precondition DFT's relaxation (10 atoms): 9 s on 4 vCPUs (AMD EPYC).", "VASP, vdW-DF3-opt2 relaxation in a fixed cell for the elastic constants, unfinished (10 atoms, 14×14×14 k-mesh): 6.0 h on 16 vCPUs (AMD EPYC).", "Together these used 96 vCPU-hours."]}}